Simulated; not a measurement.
{"formula": "LaCoSi", "space_group": "P2_1/c", "property": "magnetic ground state among collinear orders", "method": {"name": "r²SCAN", "program": "dft", "known_error": "On metals of V to Ni other than oxides and halides in our tests, it told rightly whether a magnet has a net moment or is an antiferromagnet in 82 of 96, made strong magnets' net moments 14% too large on average, and gave moments to 13 of 22 that have no magnetic order. Its competing phases and elements may have used any of our builds. Put on one zero, their energies agreed within 0.13 meV per atom in nine of ten, but about one magnetic run in fifty ended in another state."}, "notes": ["r²SCAN puts the magnetic metals Cr, Fe and Co too low in energy beside many of their compounds, so one that has been made can seem unstable, most of all where that element is among its competing phases."], "caution": "Some of these results are doubtful; see the notes after them.", "values": {"magnetic_order": "none", "kind_of_order_is_decided_in_this_method": true, "net_moment_μB_per_formula_unit": 0.0}, "structure": {"cell": {"a": 5.888, "b": 6.289, "c": 7.648, "beta": 123.84}, "sites": [["La", "4e", 0.1944, 0.1356, 0.4047], ["Co", "4e", 0.3743, 0.6161, 0.3329], ["Si", "4e", 0.3092, 0.6392, 0.597]], "relaxed_in": "r²SCAN", "starting_structure": "a calculated one from the Alexandria database"}, "ground_state": {"method": "r²SCAN", "program": "dft", "energy_above_hull_meV_per_atom": 38}, "notes_on_the_results": {"notes": ["The crystal lies 38 meV per atom above another structure of this formula, one from the Materials Project in space group P4/nmm.", "No lower state came from starting with parallel or opposed spins."]}}